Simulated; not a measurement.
{"series": "SiBr2N(CH3)2* → SiBrN(CH3)2* + Br*, on the clean faces of conductors", "what_changes": "the face", "about": "These values are gathered from the members' own records, and the series may have further members that aren't given here. A pair of members is compared in the methods that have both. The methods disagree on it if two put it in opposite orders, each by more than any stated margin, and it's otherwise too close to tell if one is within that margin. Signs are counted likewise. A percentage is null where the mean size is within the margin. Agreement between methods doesn't show that they're right.", "quantities": [{"quantity": "the reaction's energy, in eV", "methods_and_checks": ["Plane-wave PAW DFT. rev-vdW-DF2 made the structures and vibrations, from starts that learned potentials proposed, and r²SCAN+rVV10, optB88-vdW and RPBE are single points on those structures. optB88-vdW is close kin to rev-vdW-DF2, so their agreement shows little, and RPBE has no dispersion, so it binds large fragments too weakly. A star marks what is adsorbed. Each fragment is alone in its cell on a clean face, where a film that grows is crowded and rough. Energies are electronic, with no zero-point energy unless they say so. Against 9 binding energies of H, O and small molecules on Ru, Rh and Ir, derived from measurements, the mean absolute error was 0.33 eV (29% of the mean size) in rev-vdW-DF2, 0.49 (43%) in r²SCAN+rVV10, 0.33 (29%) in optB88-vdW and 0.29 (25%) in RPBE. In rev-vdW-DF2, all of them were too strong. RPBE's error is mostly that of NH₃ and two alkanes, which it binds too weakly or not at all. In rev-vdW-DF2, 7 differences between them of over 0.2 eV (0.61 on average) were 25% off, and 100% had the right sign. So rev-vdW-DF2 missed our pass mark (0.2 eV and 25%, with differences under 50% off and 85% right in sign). Trends between faces are barely tested. No measured case had a halogen, a precursor or a large ligand, or was on Mo or a compound."], "members": [{"member": "C49-TiSi₂(021)", "rev-vdW-DF2": -0.73, "r²SCAN+rVV10": -0.89, "optB88-vdW": -0.68, "RPBE": -0.69}, {"member": "C54-TiSi₂(111)", "rev-vdW-DF2": 0.17, "r²SCAN+rVV10": 0.2, "optB88-vdW": 0.23, "RPBE": 0.11}, {"member": "C54-TiSi₂(131)", "note": "SiBr2N(CH3)2* is 0.25 eV higher in rev-vdW-DF2 in the lowest pose found with no bond past the usual limit. SiBrN(CH3)2* has a pose 0.74 eV lower in rev-vdW-DF2 that counts as broken, though its Si–Br distance is only 3.14 Å, so its energy depends on where a bond is taken to end.", "rev-vdW-DF2": -0.58, "r²SCAN+rVV10": -0.6, "optB88-vdW": -0.56, "RPBE": -0.39}, {"member": "HfSi(210)", "note": "SiBr2N(CH3)2* is 0.45 eV higher in rev-vdW-DF2 in the lowest pose found with no bond past the usual limit.", "rev-vdW-DF2": -0.81, "r²SCAN+rVV10": -0.89, "optB88-vdW": -0.77, "RPBE": -1.04}, {"member": "Mo₃Si(110)", "rev-vdW-DF2": -0.1, "r²SCAN+rVV10": -0.09, "optB88-vdW": -0.1, "RPBE": -0.15}, {"member": "Mo₅Si₃(110)", "rev-vdW-DF2": -0.7, "r²SCAN+rVV10": -0.73, "optB88-vdW": -0.69, "RPBE": -0.86}, {"member": "NbSi₂(10-12)", "rev-vdW-DF2": -0.55, "r²SCAN+rVV10": -0.55, "optB88-vdW": -0.42, "RPBE": -0.36}, {"member": "TaSi₂(10-12)", "rev-vdW-DF2": -0.43, "r²SCAN+rVV10": -0.45, "optB88-vdW": -0.29, "RPBE": -0.22}, {"member": "TiSi(210)", "rev-vdW-DF2": -0.28, "r²SCAN+rVV10": -0.24, "optB88-vdW": -0.28, "RPBE": -0.12}, {"member": "ZrSi₂(021)", "rev-vdW-DF2": -0.81, "r²SCAN+rVV10": -0.88, "optB88-vdW": -0.71, "RPBE": -0.79}, {"member": "hexagonal MoSi₂(10-11)", "note": "Br* moves an atom of the slab by 0.8 Å, so it doesn't simply lie on the face as that was cut.", "rev-vdW-DF2": -0.79, "r²SCAN+rVV10": -0.89, "optB88-vdW": -0.69, "RPBE": -0.63}, {"member": "tetragonal MoSi₂(110)", "rev-vdW-DF2": -0.53, "r²SCAN+rVV10": -0.66, "optB88-vdW": -0.51, "RPBE": -0.54}, {"member": "tetragonal MoSi₂(112)", "rev-vdW-DF2": -0.18, "r²SCAN+rVV10": -0.22, "optB88-vdW": -0.18, "RPBE": -0.4}, {"member": "tetragonal WSi₂(112)", "rev-vdW-DF2": -0.18, "r²SCAN+rVV10": -0.21, "optB88-vdW": -0.18, "RPBE": -0.4}], "agreement": {"margin": 0.05, "all methods but RPBE": {"on_each_member's_sign": {"agree": 14, "disagree": 0}, "on_each_pair's_order": {"agree": 75, "disagree": 0, "too_close_to_tell": 16}}, "all methods": {"on_each_member's_sign": {"agree": 14, "disagree": 0}, "on_each_pair's_order": {"agree": 68, "disagree": 8, "too_close_to_tell": 15}}, "r²SCAN+rVV10 against rev-vdW-DF2": {"on_each_member's_sign": {"agree": 14, "disagree": 0}, "on_each_pair's_order": {"agree": 78, "disagree": 0, "too_close_to_tell": 13}, "mean_difference": -0.0429, "mean_absolute_difference_as_percent_of_the_mean_size": 11.1, "mean_absolute_difference_in_changes_between_members_as_percent_of_their_mean_size": 19.2}, "optB88-vdW against rev-vdW-DF2": {"on_each_member's_sign": {"agree": 14, "disagree": 0}, "on_each_pair's_order": {"agree": 78, "disagree": 0, "too_close_to_tell": 13}, "mean_difference": 0.0479, "mean_absolute_difference_as_percent_of_the_mean_size": 9.8, "mean_absolute_difference_in_changes_between_members_as_percent_of_their_mean_size": 16.1}, "RPBE against rev-vdW-DF2": {"on_each_member's_sign": {"agree": 14, "disagree": 0}, "on_each_pair's_order": {"agree": 71, "disagree": 7, "too_close_to_tell": 13}, "mean_difference": 0.00143, "mean_absolute_difference_as_percent_of_the_mean_size": 28.1, "mean_absolute_difference_in_changes_between_members_as_percent_of_their_mean_size": 54.1}}}, {"quantity": "the barrier, as the rise from the reactants to the highest of them, the top and the products, in eV", "methods_and_checks": ["Plane-wave PAW DFT. rev-vdW-DF2 made the structures and vibrations, from starts that learned potentials proposed, and r²SCAN+rVV10, optB88-vdW and RPBE are single points on those structures. optB88-vdW is close kin to rev-vdW-DF2, so their agreement shows little, and RPBE has no dispersion, so it binds large fragments too weakly. A star marks what is adsorbed. Each fragment is alone in its cell on a clean face, where a film that grows is crowded and rough. Energies are electronic, with no zero-point energy unless they say so. Against 15 barriers of small molecules on Ru, Rh, Ir and NiAl, derived from measurements (three are those of functionals that match molecular beams, one of them RPBE), the mean absolute error was 0.41 eV (46% of the mean size) in rev-vdW-DF2, 0.50 (55%) in r²SCAN+rVV10, 0.35 (39%) in optB88-vdW and 0.16 (18%) in RPBE. On average rev-vdW-DF2 put the 7 from the gas 0.56 eV (77%) too low, the 5 splittings on the surface 0.29 eV (31%) too low and the 3 recombinations 0.28 eV (22%) too high. In rev-vdW-DF2, 29 differences between them of over 0.2 eV (0.87 on average) were 58% off, and 86% had the right sign. So rev-vdW-DF2 missed our pass mark (0.2 eV and 25%, with differences under 50% off and 85% right in sign). RPBE met it. Trends between faces are barely tested. No measured case had a halogen, a precursor or a large ligand, or was on Mo or a silicide."], "members": [{"member": "C49-TiSi₂(021)", "rev-vdW-DF2": 0.07, "r²SCAN+rVV10": 0.04, "optB88-vdW": 0.1, "RPBE": 0.13}, {"member": "C54-TiSi₂(111)", "rev-vdW-DF2": 0.46, "r²SCAN+rVV10": 0.59, "optB88-vdW": 0.44, "RPBE": 0.5}, {"member": "C54-TiSi₂(131)", "note": "SiBr2N(CH3)2* is 0.25 eV higher in rev-vdW-DF2 in the lowest pose found with no bond past the usual limit. SiBrN(CH3)2* has a pose 0.74 eV lower in rev-vdW-DF2 that counts as broken, though its Si–Br distance is only 3.14 Å, so its energy depends on where a bond is taken to end. ", "rev-vdW-DF2": 0.01, "r²SCAN+rVV10": 0.0, "optB88-vdW": 0.0, "RPBE": 0.16}, {"member": "HfSi(210)", "note": "In DFT a rough band between a minimum of the reactants and one of the products showed no saddle above both, so the top is the highest minimum on it. SiBr2N(CH3)2* is 0.45 eV higher in rev-vdW-DF2 in the lowest pose found with no bond past the usual limit.", "rev-vdW-DF2": 0.01, "r²SCAN+rVV10": 0.0, "optB88-vdW": 0.01, "RPBE": 0.0}, {"member": "Mo₃Si(110)", "note": "In DFT a rough band between a minimum of the reactants and one of the products showed no saddle above both, so the top is the highest minimum on it.", "rev-vdW-DF2": 0.23, "r²SCAN+rVV10": 0.27, "optB88-vdW": 0.22, "RPBE": 0.05}, {"member": "Mo₅Si₃(110)", "rev-vdW-DF2": 0.27, "r²SCAN+rVV10": 0.31, "optB88-vdW": 0.31, "RPBE": 0.25}, {"member": "NbSi₂(10-12)", "rev-vdW-DF2": 0.3, "r²SCAN+rVV10": 0.36, "optB88-vdW": 0.36, "RPBE": 0.43}, {"member": "ScSi(010)", "note": "Further bonds part past its top.", "rev-vdW-DF2": 0.1, "r²SCAN+rVV10": 0.17, "optB88-vdW": 0.1, "RPBE": 0.15}, {"member": "TaSi₂(10-12)", "rev-vdW-DF2": 0.38, "r²SCAN+rVV10": 0.45, "optB88-vdW": 0.39, "RPBE": 0.33}, {"member": "TiSi(210)", "rev-vdW-DF2": 0.0, "r²SCAN+rVV10": 0.01, "optB88-vdW": 0.0, "RPBE": 0.0}, {"member": "ZrSi₂(021)", "note": "On the lowest proposed path DFT found no saddle, and its start relaxed straight to the products.", "rev-vdW-DF2": 0.01, "r²SCAN+rVV10": 0.19, "optB88-vdW": 0.08, "RPBE": 0.17}, {"member": "hexagonal MoSi₂(10-11)", "note": "Br* moves an atom of the slab by 0.8 Å, so it doesn't simply lie on the face as that was cut.", "rev-vdW-DF2": 0.15, "r²SCAN+rVV10": 0.18, "optB88-vdW": 0.16, "RPBE": 0.18}, {"member": "tetragonal MoSi₂(110)", "note": "In DFT a rough band between a minimum of the reactants and one of the products showed no saddle above both, so the top is the highest minimum on it. ", "rev-vdW-DF2": 0.0, "r²SCAN+rVV10": 0.0, "optB88-vdW": 0.0, "RPBE": 0.0}, {"member": "tetragonal MoSi₂(112)", "rev-vdW-DF2": 0.09, "r²SCAN+rVV10": 0.12, "optB88-vdW": 0.11, "RPBE": 0.07}, {"member": "tetragonal WSi₂(112)", "rev-vdW-DF2": 0.11, "r²SCAN+rVV10": 0.13, "optB88-vdW": 0.13, "RPBE": 0.09}], "agreement": {"margin": 0.05, "all methods but RPBE": {"on_each_member's_sign": {"agree": 9, "disagree": 0, "too_close_to_tell": 6}, "on_each_pair's_order": {"agree": 73, "disagree": 3, "too_close_to_tell": 29}}, "all methods": {"on_each_member's_sign": {"agree": 8, "disagree": 0, "too_close_to_tell": 7}, "on_each_pair's_order": {"agree": 58, "disagree": 12, "too_close_to_tell": 35}}, "r²SCAN+rVV10 against rev-vdW-DF2": {"on_each_member's_sign": {"agree": 9, "disagree": 0, "too_close_to_tell": 6}, "on_each_pair's_order": {"agree": 76, "disagree": 3, "too_close_to_tell": 26}, "mean_difference": 0.042, "mean_absolute_difference_as_percent_of_the_mean_size": 33.3, "mean_absolute_difference_in_changes_between_members_as_percent_of_their_mean_size": 36.1}, "optB88-vdW against rev-vdW-DF2": {"on_each_member's_sign": {"agree": 10, "disagree": 0, "too_close_to_tell": 5}, "on_each_pair's_order": {"agree": 78, "disagree": 0, "too_close_to_tell": 27}, "mean_difference": 0.0147, "mean_absolute_difference_as_percent_of_the_mean_size": 13.7, "mean_absolute_difference_in_changes_between_members_as_percent_of_their_mean_size": 17.3}, "RPBE against rev-vdW-DF2": {"on_each_member's_sign": {"agree": 9, "disagree": 0, "too_close_to_tell": 6}, "on_each_pair's_order": {"agree": 63, "disagree": 10, "too_close_to_tell": 32}, "mean_difference": 0.0213, "mean_absolute_difference_as_percent_of_the_mean_size": 42.0, "mean_absolute_difference_in_changes_between_members_as_percent_of_their_mean_size": 56.5}}}]}